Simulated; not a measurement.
{"material": "amorphous SiO₂/largely crystalline HfO₂ with an oxide layer of 75% Ge and 25% Al", "family": "dipole layers between amorphous silica and largely crystalline hafnia", "design": {"dopant": "Ge", "codopant": "Al", "share": 25}, "added_cations_1e14_per_cm2": {"Al": 1.81, "Ge": 5.44}, "method": "Learned potentials made this structure. NEP89 quenched the two films, and PET-MAD relaxed them, and then, with every mass set to 25 u, melted the middle of the stack at 5000 K, held it at 3200 K for 4.5 ps, cooled it to 1400 K in 9 ps and then to 100 K, and relaxed it. r²SCAN at 500 eV (PAW, Γ point, dipole correction) then relaxed it for up to 12 steps, towards 0.12 eV/Å. Atoms tagged 0 stayed where the potentials put them, and those tagged 2 moved as one body. The undoped stacks' and crystalline oxides' values were calculated beforehand in the DFT code, with the same PAW files. A threshold shift is the vacuum step of a blank, which is the same stack with a layer of HfO₂, less this stack's.", "check_against_measurements": "This method missed its check: for six elements, differences between mean shifts were 0.32 V off, where 0.25 was allowed and predicting no change gives 0.44. That supports a large change's direction, and not its size. The other quantities are unchecked. Measured with Al alone, in other stacks: +40 mV for each 10¹⁴/cm² (Suarez-Segovia et al., IEEE Electron Device Letters), and +0.12 V for 0.56 nm of its oxide (Zheng et al., IEEE Transactions on Electron Devices, 2022). No measured shift was compared for Ge.", "limits": "There is no silicon channel, gate metal or fixed charge, and the layer was put at the interface by hand. The potentials have no explicit long-range electrostatics. PET-MAD's energies favour large dipoles more than r²SCAN's do, so it probably exaggerates differences between layers. The slab's free faces can set its gap. The melt's height is fixed by an assumed volume for each oxide, which the added thickness mostly repeats.", "note": "This is one small glass. Its step scatters from glass to glass by 0.6 to 1.2 V, depending on the layer, so only the mean of many is a prediction. A state's shares are as the DFT code divides it among the atoms, and another division would give other shares.", "zero_of_the_shifts": "The blank only adds HfO₂ to HfO₂, which should shift nothing, yet its vacuum step lies 0.26 ± 0.05 V from that of the stack with no layer, for an unknown cause. So the zero of these shifts is unsure by about that much, and those from the blank were mostly more negative than the measured ones.", "threshold_shift_of_all_cells_V": {"mean": 0.017, "standard_error": 0.077, "cells": 126, "mean_from_the_stack_with_no_layer": 0.277}, "r2SCAN": {"vacuum_step_hafnia_less_silica_eV": -1.082, "slab_gap_eV": 3.944, "highest_filled_state_shares": {"O": 0.96, "Si": 0.0, "Hf": 0.03, "Ge": 0.01, "Al": 0.0}, "lowest_empty_state_shares": {"O": 0.57, "Si": 0.03, "Hf": 0.1, "Ge": 0.29, "Al": 0.01}, "threshold_shift_V": 0.348, "largest_force_left_eV_per_angstrom": 0.099, "dopants": {"Al": {"effective_coordination_number": 4.04, "oxygen_bond_angstrom": 1.781, "share_of_its_oxygens_on_Si": 0.5, "share_of_its_oxygens_on_Hf": 0.38}, "Ge": {"effective_coordination_number": 4.16, "oxygen_bond_angstrom": 1.779, "share_of_its_oxygens_on_Si": 0.1, "share_of_its_oxygens_on_Hf": 0.65}}, "Si_O_Si_bridges": 42, "oxygens_on_one_Si": 12, "O_O_bonds": 0}, "structure_from_the_learned_potentials": {"cell_angstrom": [10.5, 10.5, 29.0], "elements": "O O Si O O O O O O O Si O O O Si Si O O Si Si O O Si Si O O Si O Si Si O Si Si Si Si Si O Si Si O Si O Si O O O O O Si O O O O O O Si O O O O O O O Si O O Si O O O O O O Hf Hf Hf O O O Hf O O O O O Hf O O O Hf Hf Hf O O O Hf O O O O O Hf O O O O O O O Hf O O O O Hf O Hf O O Hf Hf O O O Hf O O O O O Hf O Hf Hf Hf Hf O Hf O O O Hf O Hf Ge O Al O O O Ge O O Ge O O O O O O Ge Ge Al O O Ge O", "tags": "10100010110100101111011010000011100011111111101011110000100000100001011122112221211122111112122221211212212122121111121221112222222111121112222111111111111111111111111", "positions_angstrom": [[8.991, 8.927, 10.076], [10.096, 2.97, 6.11], [0.765, 1.764, 11.004], [10.276, 7.886, 8.234], [8.275, 9.634, 7.59], [0.673, 5.413, 7.352], [8.166, 4.795, 10.465], [6.567, 9.819, 5.445], [1.289, 6.256, 9.766], [1.768, 1.786, 12.264], [7.968, 6.648, 6.459], [5.92, 1.542, 15.275], [10.433, 0.871, 7.655], [6.603, 4.826, 8.451], [5.34, 9.923, 12.798], [10.237, 1.318, 6.1], [3.467, 9.297, 18.856], [8.733, 1.603, 13.096], [7.437, 1.78, 12.111], [2.37, 5.621, 10.798], [8.426, 7.992, 5.604], [4.074, 1.97, 11.086], [8.37, 0.407, 19.217], [3.906, 7.888, 8.009], [3.592, 6.604, 11.205], [9.047, 0.356, 5.476], [1.273, 0.52, 8.486], [5.052, 3.951, 6.63], [8.095, 9.594, 5.977], [8.754, 8.41, 8.542], [5.54, 4.036, 10.609], [4.841, 7.542, 10.77], [4.228, 3.213, 10.107], [2.573, 0.771, 5.946], [4.541, 2.48, 7.081], [5.128, 10.182, 6.11], [0.564, 8.424, 11.793], [0.688, 4.921, 13.419], [10.457, 9.454, 10.656], [6.427, 0.527, 12.159], [6.617, 5.106, 10.042], [5.302, 8.615, 11.854], [3.379, 1.633, 12.498], [2.975, 4.254, 10.161], [1.614, 5.328, 12.194], [2.347, 10.496, 7.382], [6.849, 3.068, 13.084], [4.578, 6.407, 7.86], [9.01, 3.45, 10.061], [9.783, 4.29, 13.054], [6.14, 6.594, 10.461], [7.936, 2.269, 10.616], [7.896, 7.128, 8.028], [5.435, 1.147, 6.792], [3.135, 2.264, 6.284], [9.962, 4.317, 7.073], [10.29, 0.469, 11.216], [4.354, 2.448, 8.687], [2.32, 7.533, 7.771], [6.473, 6.124, 6.102], [8.878, 5.3, 6.349], [1.109, 0.936, 5.265], [4.302, 8.387, 9.488], [0.96, 6.769, 8.246], [9.624, 3.639, 8.519], [4.681, 8.892, 6.996], [5.628, 5.337, 7.253], [1.584, 1.672, 9.573], [3.78, 10.468, 5.186], [5.732, 9.45, 14.269], [1.377, 4.129, 14.62], [1.029, 9.7, 9.45], [5.749, 5.801, 21.803], [7.004, 2.299, 23.384], [9.34, 0.605, 14.851], [8.633, 4.102, 18.374], [8.472, 5.803, 21.99], [5.75, 2.3, 21.802], [5.712, 0.55, 23.759], [6.087, 2.159, 19.661], [5.71, 7.556, 23.759], [2.361, 2.71, 17.384], [5.793, 6.856, 15.534], [1.991, 5.712, 18.159], [0.457, 4.052, 23.751], [9.588, 7.552, 22.277], [3.502, 10.436, 16.288], [0.695, 7.618, 19.96], [5.555, 0.291, 18.01], [6.077, 10.334, 16.025], [8.149, 7.537, 18.056], [7.006, 9.298, 23.384], [1.162, 9.14, 17.36], [3.224, 2.302, 21.998], [5.752, 9.296, 21.801], [9.587, 4.051, 22.276], [0.458, 0.551, 23.752], [9.403, 6.054, 18.733], [8.474, 9.3, 21.991], [8.944, 7.476, 16.186], [7.037, 0.249, 20.139], [4.336, 7.554, 22.289], [10.062, 4.799, 16.52], [8.154, 7.55, 23.807], [2.899, 4.052, 23.811], [4.508, 4.427, 20.177], [5.711, 4.054, 23.759], [1.919, 3.877, 19.916], [8.151, 4.052, 23.803], [1.749, 9.3, 23.384], [3.885, 2.664, 13.589], [0.457, 7.551, 23.752], [4.687, 2.644, 18.318], [5.429, 4.176, 15.387], [0.687, 5.686, 19.625], [8.026, 5.188, 14.614], [3.57, 0.95, 18.075], [0.5, 5.796, 21.795], [8.017, 10.401, 16.075], [1.75, 5.799, 23.383], [7.006, 5.802, 23.384], [4.648, 7.417, 20.213], [1.867, 0.781, 19.313], [7.454, 5.418, 17.234], [9.587, 0.552, 22.278], [3.222, 9.304, 21.998], [2.898, 0.552, 23.814], [3.223, 5.803, 21.997], [0.497, 2.299, 21.797], [8.153, 0.55, 23.806], [4.338, 0.552, 22.29], [0.622, 1.044, 15.555], [0.662, 2.952, 16.108], [5.419, 9.309, 19.61], [1.551, 9.24, 19.285], [4.338, 4.054, 22.287], [6.02, 8.362, 17.658], [0.658, 2.338, 19.683], [4.853, 5.772, 18.075], [0.499, 9.297, 21.796], [8.47, 2.301, 21.99], [1.751, 2.301, 23.383], [2.896, 7.552, 23.812], [3.303, 4.266, 18.46], [9.453, 6.017, 15.472], [7.042, 7.007, 19.641], [8.532, 3.423, 13.881], [8.587, 9.428, 18.561], [9.13, 2.666, 15.35], [9.74, 0.712, 20.065], [4.861, 7.18, 16.989], [10.232, 2.785, 17.977], [9.615, 9.32, 13.948], [2.39, 9.08, 16.098], [7.893, 1.904, 18.59], [3.858, 0.111, 12.798], [10.37, 3.095, 10.862], [9.783, 3.995, 20.139], [1.874, 8.762, 14.441], [6.931, 4.15, 19.57], [6.602, 5.339, 15.701], [5.727, 5.81, 19.887], [5.43, 2.849, 14.294], [0.14, 6.5, 14.092], [4.515, 0.677, 20.187], [0.438, 8.343, 13.555], [3.306, 7.608, 16.426]]}, "structure_after_r2SCAN": {"cell_angstrom": [10.5, 10.5, 29.0], "elements": "O O Si O O O O O O O Si O O O Si Si O O Si Si O O Si Si O O Si O Si Si O Si Si Si Si Si O Si Si O Si O Si O O O O O Si O O O O O O Si O O O O O O O Si O O Si O O O O O O Hf Hf Hf O O O Hf O O O O O Hf O O O Hf Hf Hf O O O Hf O O O O O Hf O O O O O O O Hf O O O O Hf O Hf O O Hf Hf O O O Hf O O O O O Hf O Hf Hf Hf Hf O Hf O O O Hf O Hf Ge O Al O O O Ge O O Ge O O O O O O Ge Ge Al O O Ge O", "tags": "10100010110100101111011010000011100011111111101011110000100000100001011122112221211122111112122221211212212122121111121221112222222111121112222111111111111111111111111", "positions_angstrom": [[8.968, 8.941, 10.068], [10.096, 2.97, 6.11], [0.717, 1.819, 10.97], [10.276, 7.886, 8.234], [8.275, 9.634, 7.59], [0.673, 5.413, 7.352], [8.154, 4.86, 10.449], [6.567, 9.819, 5.445], [1.277, 6.296, 9.772], [1.699, 1.819, 12.247], [7.968, 6.648, 6.459], [5.903, 1.885, 15.21], [10.433, 0.871, 7.655], [6.603, 4.826, 8.451], [5.306, 10.052, 12.775], [10.237, 1.318, 6.1], [3.353, 9.759, 18.838], [8.675, 1.814, 13.048], [7.378, 1.927, 12.067], [2.368, 5.688, 10.804], [8.426, 7.992, 5.604], [4.011, 2.032, 11.067], [8.27, 0.886, 19.143], [3.906, 7.888, 8.009], [3.601, 6.661, 11.201], [9.047, 0.356, 5.476], [1.273, 0.52, 8.486], [5.052, 3.951, 6.63], [8.095, 9.594, 5.977], [8.754, 8.41, 8.542], [5.503, 4.093, 10.586], [4.844, 7.61, 10.782], [4.194, 3.262, 10.084], [2.573, 0.771, 5.946], [4.541, 2.48, 7.081], [5.128, 10.182, 6.11], [0.515, 8.547, 11.818], [0.598, 5.163, 13.389], [10.414, 9.517, 10.641], [6.371, 0.67, 12.124], [6.598, 5.156, 10.036], [5.293, 8.706, 11.863], [3.311, 1.712, 12.476], [2.945, 4.309, 10.156], [1.595, 5.473, 12.198], [2.347, 10.496, 7.382], [6.782, 3.264, 12.975], [4.578, 6.407, 7.86], [8.99, 3.507, 10.046], [9.702, 4.54, 12.98], [6.139, 6.651, 10.466], [7.894, 2.346, 10.559], [7.896, 7.128, 8.028], [5.435, 1.147, 6.792], [3.135, 2.264, 6.284], [9.962, 4.317, 7.073], [10.209, 0.546, 11.145], [4.354, 2.448, 8.687], [2.32, 7.533, 7.771], [6.473, 6.124, 6.102], [8.878, 5.3, 6.349], [1.109, 0.936, 5.265], [4.309, 8.418, 9.477], [0.96, 6.769, 8.246], [9.624, 3.639, 8.519], [4.681, 8.892, 6.996], [5.628, 5.337, 7.253], [1.557, 1.702, 9.553], [3.78, 10.468, 5.186], [5.704, 9.699, 14.277], [1.269, 4.39, 14.607], [1.018, 9.717, 9.459], [5.677, 6.308, 21.725], [6.932, 2.806, 23.307], [9.254, 0.876, 14.831], [8.529, 4.524, 18.285], [8.4, 6.31, 21.912], [5.678, 2.806, 21.725], [5.64, 1.057, 23.682], [5.978, 2.64, 19.581], [5.638, 8.063, 23.681], [2.207, 3.145, 17.392], [5.664, 7.179, 15.424], [1.904, 6.236, 18.143], [0.385, 4.558, 23.673], [9.516, 8.058, 22.2], [3.347, 10.875, 16.246], [0.413, 8.121, 19.904], [5.43, 0.73, 17.925], [6.0, 10.683, 15.987], [8.089, 8.02, 17.948], [6.934, 9.805, 23.307], [1.053, 9.53, 17.358], [3.152, 2.809, 21.921], [5.68, 9.803, 21.723], [9.514, 4.558, 22.199], [0.386, 1.058, 23.674], [9.297, 6.491, 18.579], [8.402, 9.807, 21.913], [8.803, 7.802, 16.059], [6.932, 0.734, 20.055], [4.264, 8.061, 22.211], [9.929, 5.117, 16.46], [8.081, 8.056, 23.73], [2.826, 4.558, 23.733], [4.409, 4.914, 20.109], [5.638, 4.56, 23.682], [1.817, 4.375, 19.868], [8.079, 4.558, 23.725], [1.677, 9.807, 23.307], [3.797, 2.788, 13.532], [0.384, 8.058, 23.674], [4.563, 3.109, 18.249], [5.293, 4.514, 15.164], [0.545, 6.188, 19.548], [7.912, 5.468, 14.508], [3.449, 1.405, 18.026], [0.428, 6.302, 21.717], [7.938, 10.692, 16.075], [1.678, 6.306, 23.305], [6.933, 6.308, 23.306], [4.591, 7.893, 20.126], [1.741, 1.219, 19.266], [7.322, 5.736, 17.097], [9.515, 1.059, 22.201], [3.15, 9.811, 21.921], [2.826, 1.059, 23.736], [3.15, 6.31, 21.919], [0.425, 2.806, 21.719], [8.081, 1.057, 23.728], [4.266, 1.059, 22.212], [0.519, 1.324, 15.571], [0.522, 3.248, 16.082], [5.319, 9.785, 19.528], [1.434, 9.695, 19.276], [4.266, 4.561, 22.21], [5.948, 8.796, 17.527], [0.585, 2.819, 19.617], [4.765, 6.208, 18.005], [0.427, 9.803, 21.719], [8.398, 2.807, 21.913], [1.679, 2.808, 23.305], [2.824, 8.058, 23.734], [3.18, 4.745, 18.42], [9.299, 6.312, 15.398], [6.975, 7.451, 19.497], [8.441, 3.678, 13.793], [8.522, 9.893, 18.53], [9.032, 2.946, 15.275], [9.619, 1.23, 20.01], [4.797, 7.586, 16.89], [10.095, 3.164, 17.936], [9.521, 9.599, 13.901], [2.265, 9.495, 16.08], [7.768, 2.368, 18.491], [3.807, 0.198, 12.779], [10.341, 3.166, 10.872], [9.698, 4.486, 20.052], [1.744, 9.068, 14.45], [6.83, 4.625, 19.502], [6.462, 5.654, 15.575], [5.655, 6.273, 19.795], [5.347, 3.112, 14.172], [0.04, 6.752, 14.051], [4.421, 1.172, 20.108], [0.333, 8.586, 13.564], [3.242, 8.068, 16.393]]}, "run_times": ["melt and quench of 2 cells with the learned potential PET-MAD, 64 runs (167 atoms): 1,915 to 5,042 s each on 4 vCPUs (AMD EPYC, Intel Xeon).", "r²SCAN relaxation, 128 runs (167 atoms): 102 to 1,306 s each on 16 vCPUs (AMD EPYC, Intel Xeon).", "HSE06 single point, 4 runs (167 atoms): 376 to 426 s each on 16 vCPUs (AMD EPYC)."]}